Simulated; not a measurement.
{"formula": "Ta5Si", "space_group": "Cmmm", "property": "surface energy and work function", "of": {"face": "(0 0 1)", "terminations": ["3 Ta, with Ta2Si at 1.74 Å beneath it as cut", "Ta2Si, with 3 Ta at 1.74 Å beneath it as cut"]}, "method": {"name": "r²SCAN on a slab", "program": "dft", "known_error": "In our r²SCAN tests, work functions were 0.2 eV too low on average and up to 0.7 (37 faces of 16 crystals), and five elements' mean surface energies within 21% of measurement; compounds' are untested."}, "notes": ["The surface stress is rough: in our test on one face of a metal, it went from 0.8 to 1.9 N/m with the mesh and the thickness.", "The cut breaks 43.9 Ta–Ta (2.77 to 3.49 Å) and 13.5 Ta–Si (2.77 to 2.82 Å) bonds per nm², for the two new faces together.", "The slab's two sides differ, so its energy and stress are their means, and any pair of numbers is in the order of the terminations.", "The slab is bare and stoichiometric. A learned potential (PET-OMat) chose its cut and starting positions, from which r²SCAN relaxed it, with its middle held. A reconstruction may have been missed, and no other thickness was tried.", "The values leave out spin–orbit coupling."], "values": {"mean_surface_energy_J_per_m2": 2.77, "work_function_eV": [4.53, 3.59], "mean_tensile_surface_stress_averaged_over_directions_N_per_m": 4.2, "outer_atoms_move_out_from_slab_middle_A": [{"Ta": -0.09}, {"Ta": -0.11, "Si": -0.04}]}, "structure": {"cell": {"a": 4.441, "b": 13.338, "c": 3.486}, "sites": [["Ta", "2a", 0, 0, 0], ["Ta", "4i", 0, 0.3383, 0], ["Ta", "4j", 0, 0.161, 0.5], ["Si", "2c", 0.5, 0, 0.5]], "relaxed_in": "r²SCAN", "starting_structure": "a guess, made by putting other elements into a known structure and scaling its cell", "slab": {"atoms": 30, "thickness_A": 17.4, "surface_cell": {"a": 4.44, "b": 7.03, "gamma": 71.6}}}, "ground_state": {"method": "r²SCAN", "program": "dft", "energy_above_hull_meV_per_atom": 163, "magnetic_order": "none"}, "notes_on_the_results": {"notes": ["Another cut of this face gives 2.84 J/m²."]}, "run_times": {"this_property": ["The learned potential PET-OMat, first guess at the structure, which DFT may not use (6 atoms): 10 s on 4 vCPUs (AMD EPYC).", "The learned potential PET-OMat, screening and relaxations of candidate slabs, 3 runs (at most 112 atoms): from 33 s (1 face) to 2.2 min (13 faces) on 16 vCPUs (AMD EPYC), summing to 3.5 min.", "r²SCAN relaxation in a fixed cell, 5 runs (cell with vacuum): from 14 s (12 atoms, 99 k-points, 5 steps) to 1.9 min (60 atoms, 27 k-points, 6 steps) on 16 vCPUs (AMD EPYC), summing to 5.6 min.", "r²SCAN single point, 10 runs: from 10 s (12 atoms, 208 k-points, cell with vacuum) to 1.7 min (60 atoms, 65 k-points, cell with vacuum) on 16 vCPUs (AMD EPYC), summing to 6.7 min.", "Together these used 4.2 vCPU-hours.", "These runs were for 5 cuts of its faces together."]}}